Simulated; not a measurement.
{"formula": "Li2Mn3CrO8", "space_group": "C2/m", "property": "a calculation that gave no result", "of": {"calculation": "magnetocrystalline anisotropy", "settings": {"functional": "r2SCAN", "self-consistent": false}}, "method": {"name": "magnetocrystalline anisotropy, for the crystal as relaxed in r²SCAN+U (U = 1.7 eV on Mn and 1 eV on Cr)", "program": "dft"}, "notes": ["The remaining notes are on the crystal's structure and ground state.", "In our tests on oxides, the gap in r²SCAN with a U missed measured ones by 0.5 eV on average, and was about as often too wide as too narrow.", "r²SCAN+U can choose the wrong magnetic order, or give one to a crystal that really has none."], "caution": "The crystal's structure or ground state is in some doubt; see the notes after the results.", "structure": {"cell": {"a": 10.078, "b": 5.715, "c": 5.781, "beta": 123.14}, "sites": [["Li", "4i", 0.3865, 0, 0.133], ["Mn", "2a", 0, 0, 0], ["Mn", "4f", 0.25, 0.25, 0.5], ["Cr", "2c", 0, 0, 0.5], ["O", "4i", 0.2367, 0, 0.71], ["O", "4i", 0.2592, 0, 0.2929], ["O", "8j", 0.024, 0.2283, 0.2667]], "relaxed_in": "r²SCAN+U (U = 1.7 eV on Mn and 1 eV on Cr)", "starting_structure": "a guess, made by putting other elements into another crystal's structure, and relaxing or resizing it with learned potentials"}, "ground_state": {"method": "r²SCAN+U", "program": "dft", "energy_above_hull_meV_per_atom": 0, "magnetic_order": "ferrimagnetic"}, "notes_on_the_results": {"notes": ["The anisotropy is not settled, since the spins' response to spin–orbit coupling comes out unstable. An unstable response may be the method's fault, or the calculated collinear order may be no minimum.", "The remaining notes are on the crystal's structure and ground state.", "In rougher runs, whose k-points may differ, another magnetic order lies only 3.6 meV per Mn or Cr atom above the one that is given, and has a gap in r²SCAN+U that is about 0.4 eV wider."]}, "run_times": {"this_calculation": ["r²SCAN single point with force-theorem magnetic anisotropy, stopped by an error, 3 runs (14 atoms, 5×5×5 k-mesh, spin-polarised): 24 to 70 s each on 16 vCPUs (Intel Xeon), summing to 2.0 min."]}}